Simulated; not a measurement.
{"material": "amorphous SiO₂/largely crystalline HfO₂ with an oxide layer of 75% Ta and 25% Lu", "family": "dipole layers between amorphous silica and largely crystalline hafnia", "design": {"dopant": "Lu", "codopant": "Ta", "share": 75}, "added_cations_1e14_per_cm2": {"Lu": 1.81, "Ta": 5.44}, "method": "Learned potentials made this structure. NEP89 quenched the two films, and PET-MAD relaxed them, and then, with every mass set to 25 u, melted the middle of the stack at 5000 K, held it at 3200 K for 4.5 ps, cooled it to 1400 K in 9 ps and then to 100 K, and relaxed it. r²SCAN at 500 eV (PAW, Γ point, dipole correction) then relaxed it for up to 12 steps, towards 0.12 eV/Å. Atoms tagged 0 stayed where the potentials put them, and those tagged 2 moved as one body. The undoped stacks' and crystalline oxides' values were calculated beforehand in the DFT code, with the same PAW files. A threshold shift is the vacuum step of a blank, which is the same stack with a layer of HfO₂, less this stack's.", "check_against_measurements": "This method missed its check: for six elements, differences between mean shifts were 0.32 V off, where 0.25 was allowed and predicting no change gives 0.44. That supports a large change's direction, and not its size. The other quantities are unchecked. No measured shift was compared for Lu.", "limits": "There is no silicon channel, gate metal or fixed charge, and the layer was put at the interface by hand. The potentials have no explicit long-range electrostatics. PET-MAD's energies favour large dipoles more than r²SCAN's do, so it probably exaggerates differences between layers. The slab's free faces can set its gap. The melt's height is fixed by an assumed volume for each oxide, which the added thickness mostly repeats.", "note": "This is one small glass. Its step scatters from glass to glass by 0.6 to 1.2 V, depending on the layer, so only the mean of many is a prediction. A state's shares are as the DFT code divides it among the atoms, and another division would give other shares.", "zero_of_the_shifts": "The blank only adds HfO₂ to HfO₂, which should shift nothing, yet its vacuum step lies 0.26 ± 0.05 V from that of the stack with no layer, for an unknown cause. So the zero of these shifts is unsure by about that much, and those from the blank were mostly more negative than the measured ones.", "threshold_shift_of_all_cells_V": {"mean": 0.035, "standard_error": 0.078, "cells": 127, "mean_from_the_stack_with_no_layer": 0.296}, "r2SCAN": {"vacuum_step_hafnia_less_silica_eV": -1.724, "slab_gap_eV": 3.462, "highest_filled_state_shares": {"O": 0.94, "Si": 0.06, "Hf": 0.0, "Lu": 0.0, "Ta": 0.0}, "lowest_empty_state_shares": {"O": 0.34, "Si": 0.0, "Hf": 0.06, "Lu": 0.01, "Ta": 0.59}, "threshold_shift_V": 0.296, "largest_force_left_eV_per_angstrom": 0.102, "dopants": {"Lu": {"effective_coordination_number": 4.84, "oxygen_bond_angstrom": 2.189, "share_of_its_oxygens_on_Si": 0.18, "share_of_its_oxygens_on_Hf": 0.45}, "Ta": {"effective_coordination_number": 4.81, "oxygen_bond_angstrom": 1.927, "share_of_its_oxygens_on_Si": 0.12, "share_of_its_oxygens_on_Hf": 0.5}}, "Si_O_Si_bridges": 47, "oxygens_on_one_Si": 3, "O_O_bonds": 0}, "structure_from_the_learned_potentials": {"cell_angstrom": [10.5, 10.5, 30.0], "elements": "O Si Si Si O O O Si O O O Si Si O Si O Si Si Si O Si O O Si O O O Si Si O O O O O Si O O Si O O Si O O O O Si O O Si O O O O Si O Si O O O Si Si O O Si O O O O O O O O O O O O O O O Hf O O O Hf O O O Hf O O Hf O Hf O O O O Hf O O O Hf O O Hf O O Hf Hf Hf O O O Hf O Hf O O O O O Hf Hf Hf Hf O O O Hf Hf O O Hf O O O Hf Hf Hf O Hf O O O O Lu O Ta O O O Ta O O O O Ta O O O O O Lu Ta Ta O O O Ta O", "tags": "00111100000110111001000110100110001110100111110011010100111110001101111012212111111212121221211121122221122121122121221212122111122212221121222111111111111111111111111111", "positions_angstrom": [[3.377, 3.662, 6.092], [4.443, 4.417, 7.076], [7.162, 6.564, 9.251], [3.701, 1.05, 13.302], [7.495, 6.929, 12.442], [1.168, 6.672, 12.116], [4.053, 10.207, 8.541], [3.452, 9.07, 7.538], [10.32, 10.194, 5.905], [0.429, 7.787, 7.189], [9.6, 4.135, 7.403], [3.53, 8.65, 12.174], [4.693, 10.18, 10.001], [0.727, 4.237, 5.448], [6.064, 2.703, 11.892], [3.716, 0.711, 10.773], [0.772, 8.056, 11.47], [1.226, 7.245, 8.537], [0.24, 4.218, 8.522], [1.234, 4.333, 12.118], [5.361, 7.169, 7.02], [0.87, 9.965, 8.36], [9.397, 2.346, 5.415], [8.258, 8.108, 11.571], [0.895, 1.005, 10.284], [4.699, 8.564, 6.634], [7.291, 1.719, 11.439], [9.644, 3.925, 5.816], [10.428, 0.563, 9.036], [1.981, 9.12, 11.805], [8.971, 0.272, 9.791], [4.219, 6.012, 6.953], [7.773, 5.666, 8.048], [6.551, 6.678, 6.028], [2.286, 1.478, 10.952], [5.169, 3.187, 10.68], [10.242, 3.69, 9.977], [0.819, 9.331, 6.86], [5.057, 1.89, 12.901], [2.749, 7.837, 8.375], [1.814, 3.294, 6.295], [8.142, 7.636, 9.992], [2.308, 1.47, 12.607], [4.078, 9.894, 13.266], [6.794, 4.044, 12.533], [2.441, 5.669, 12.304], [6.019, 4.172, 6.683], [0.948, 5.666, 8.633], [7.581, 0.307, 10.657], [6.233, 0.108, 9.77], [9.992, 1.498, 7.782], [9.788, 8.423, 12.001], [1.41, 1.772, 5.884], [3.809, 3.899, 10.173], [2.364, 9.515, 6.409], [7.235, 5.285, 6.538], [0.269, 4.277, 15.383], [2.558, 2.908, 10.32], [0.62, 7.882, 9.877], [10.266, 3.978, 11.629], [7.51, 5.377, 11.847], [4.112, 3.984, 8.6], [5.928, 7.349, 8.548], [10.37, 1.303, 6.201], [6.75, 5.507, 10.41], [9.623, 2.786, 12.615], [1.483, 3.366, 7.893], [7.558, 9.573, 11.73], [4.54, 8.837, 10.888], [9.098, 5.122, 11.754], [3.432, 5.205, 11.043], [8.346, 4.826, 5.422], [10.257, 1.547, 18.845], [3.439, 5.334, 22.768], [10.438, 0.083, 22.765], [8.739, 1.479, 20.972], [6.938, 7.861, 22.578], [5.211, 4.071, 20.703], [3.459, 6.979, 19.105], [3.479, 8.376, 20.486], [5.277, 6.77, 20.935], [1.736, 1.456, 20.637], [9.717, 1.717, 15.446], [10.439, 3.86, 24.153], [5.376, 9.311, 20.472], [8.687, 2.566, 24.525], [7.033, 1.489, 19.012], [1.688, 1.196, 23.047], [9.233, 8.415, 16.649], [5.188, 7.818, 24.533], [3.439, 3.858, 24.15], [7.311, 1.055, 14.315], [5.19, 1.195, 23.047], [1.596, 9.205, 20.575], [1.529, 6.72, 20.933], [5.009, 0.387, 16.96], [3.437, 2.607, 22.564], [8.674, 0.256, 19.371], [5.182, 1.489, 20.89], [1.692, 5.006, 24.584], [3.438, 0.08, 22.762], [8.689, 6.452, 23.065], [1.688, 2.566, 24.518], [3.436, 9.95, 19.117], [1.814, 5.552, 19.318], [8.689, 10.262, 24.581], [10.439, 5.336, 22.772], [6.973, 8.087, 20.526], [10.438, 9.115, 24.16], [1.512, 0.076, 18.912], [7.235, 9.418, 18.487], [5.189, 2.565, 24.519], [10.431, 2.611, 22.566], [8.844, 5.232, 18.926], [5.189, 5.005, 24.583], [10.357, 8.1, 20.484], [10.43, 7.862, 22.579], [8.686, 7.819, 24.54], [1.724, 6.043, 17.279], [6.937, 2.609, 22.565], [6.837, 6.982, 18.861], [8.688, 1.199, 23.05], [6.913, 2.914, 20.466], [5.191, 6.447, 23.061], [6.94, 3.858, 24.153], [6.822, 4.372, 18.88], [8.612, 9.295, 20.806], [10.233, 9.519, 18.928], [5.288, 0.318, 19.014], [3.439, 9.114, 24.157], [6.941, 5.334, 22.77], [1.69, 10.261, 24.578], [0.048, 2.854, 20.467], [5.188, 10.261, 24.579], [1.686, 7.819, 24.532], [8.69, 5.007, 24.585], [5.113, 5.61, 19.169], [3.52, 2.931, 20.446], [6.939, 9.113, 24.159], [1.739, 4.001, 20.771], [1.689, 6.448, 23.061], [6.94, 0.081, 22.765], [3.436, 7.859, 22.576], [8.707, 6.675, 20.81], [2.794, 3.708, 16.261], [0.116, 2.804, 17.003], [3.737, 1.256, 14.919], [1.789, 5.226, 15.45], [10.372, 6.86, 18.753], [7.713, 3.851, 15.054], [4.093, 2.003, 18.687], [6.879, 4.269, 16.767], [3.54, 7.145, 12.646], [3.441, 4.436, 18.963], [5.554, 5.594, 17.076], [8.63, 3.629, 17.53], [3.737, 2.103, 16.735], [0.941, 7.046, 15.219], [1.976, 1.428, 17.348], [2.765, 5.168, 13.859], [0.207, 4.257, 18.819], [8.156, 6.042, 16.994], [5.737, 10.36, 15.062], [7.502, 7.879, 17.157], [0.533, 7.688, 16.931], [5.524, 2.963, 16.572], [1.613, 9.077, 17.272], [6.443, 8.5, 15.809], [8.586, 2.399, 14.214], [8.748, 3.943, 20.514]]}, "structure_after_r2SCAN": {"cell_angstrom": [10.5, 10.5, 30.0], "elements": "O Si Si Si O O O Si O O O Si Si O Si O Si Si Si O Si O O Si O O O Si Si O O O O O Si O O Si O O Si O O O O Si O O Si O O O O Si O Si O O O Si Si O O Si O O O O O O O O O O O O O O O Hf O O O Hf O O O Hf O O Hf O Hf O O O O Hf O O O Hf O O Hf O O Hf Hf Hf O O O Hf O Hf O O O O O Hf Hf Hf Hf O O O Hf Hf O O Hf O O O Hf Hf Hf O Hf O O O O Lu O Ta O O O Ta O O O O Ta O O O O O Lu Ta Ta O O O Ta O", "tags": "00111100000110111001000110100110001110100111110011010100111110001101111012212111111212121221211121122221122121122121221212122111122212221121222111111111111111111111111111", "positions_angstrom": [[3.377, 3.662, 6.092], [4.443, 4.417, 7.076], [7.174, 6.574, 9.246], [3.882, 0.966, 13.275], [7.582, 6.931, 12.439], [1.234, 6.68, 12.148], [4.053, 10.207, 8.541], [3.452, 9.07, 7.538], [10.32, 10.194, 5.905], [0.429, 7.787, 7.189], [9.6, 4.135, 7.403], [3.599, 8.618, 12.11], [4.73, 10.166, 9.978], [0.727, 4.237, 5.448], [6.148, 2.732, 11.875], [3.769, 0.674, 10.792], [0.823, 8.046, 11.474], [1.226, 7.245, 8.537], [0.24, 4.218, 8.522], [1.301, 4.356, 12.071], [5.361, 7.169, 7.02], [0.87, 9.965, 8.36], [9.397, 2.346, 5.415], [8.309, 8.117, 11.551], [0.935, 0.985, 10.296], [4.699, 8.564, 6.634], [7.379, 1.759, 11.396], [9.644, 3.925, 5.816], [10.428, 0.563, 9.036], [2.047, 9.105, 11.778], [8.993, 0.251, 9.791], [4.219, 6.012, 6.953], [7.773, 5.666, 8.048], [6.551, 6.678, 6.028], [2.333, 1.438, 10.989], [5.21, 3.204, 10.69], [10.261, 3.669, 9.963], [0.819, 9.331, 6.86], [5.214, 1.826, 12.864], [2.749, 7.837, 8.375], [1.814, 3.294, 6.295], [8.163, 7.657, 9.974], [2.447, 1.417, 12.658], [4.217, 9.811, 13.184], [6.819, 4.078, 12.546], [2.525, 5.668, 12.238], [6.019, 4.172, 6.683], [0.948, 5.666, 8.633], [7.612, 0.319, 10.653], [6.263, 0.119, 9.772], [9.992, 1.498, 7.782], [9.836, 8.434, 11.996], [1.41, 1.772, 5.884], [3.841, 3.885, 10.166], [2.364, 9.515, 6.409], [7.235, 5.285, 6.538], [0.758, 4.152, 15.374], [2.615, 2.87, 10.363], [0.633, 7.868, 9.889], [10.344, 3.96, 11.597], [7.574, 5.374, 11.852], [4.112, 3.984, 8.6], [5.928, 7.349, 8.548], [10.37, 1.303, 6.201], [6.814, 5.518, 10.419], [9.819, 2.672, 12.512], [1.483, 3.366, 7.893], [7.589, 9.578, 11.728], [4.588, 8.79, 10.811], [9.152, 5.065, 11.787], [3.444, 5.247, 10.922], [8.346, 4.826, 5.422], [10.835, 1.367, 18.733], [4.062, 5.162, 22.653], [11.061, -0.089, 22.65], [9.355, 1.304, 20.859], [7.561, 7.689, 22.463], [5.818, 3.909, 20.607], [4.068, 6.809, 19.012], [4.111, 8.212, 20.376], [5.892, 6.616, 20.835], [2.341, 1.278, 20.531], [10.145, 1.526, 15.332], [11.062, 3.688, 24.039], [5.998, 9.166, 20.358], [9.31, 2.394, 24.41], [7.635, 1.333, 18.91], [2.311, 1.024, 22.933], [9.773, 8.256, 16.565], [5.811, 7.646, 24.418], [4.062, 3.686, 24.036], [7.622, 0.87, 14.244], [5.813, 1.023, 22.933], [2.218, 9.026, 20.469], [2.122, 6.533, 20.814], [5.538, 0.254, 16.831], [4.06, 2.435, 22.449], [9.274, 0.083, 19.258], [5.798, 1.325, 20.779], [2.315, 4.834, 24.47], [4.061, -0.092, 22.647], [9.311, 6.28, 22.95], [2.311, 2.394, 24.404], [4.05, 9.755, 18.991], [2.427, 5.377, 19.194], [9.312, 10.091, 24.467], [11.062, 5.164, 22.657], [7.584, 7.926, 20.419], [11.06, 8.943, 24.045], [2.128, -0.105, 18.807], [7.833, 9.279, 18.351], [5.812, 2.393, 24.405], [11.054, 2.439, 22.452], [9.478, 5.05, 18.789], [5.812, 4.833, 24.468], [10.971, 7.926, 20.373], [11.052, 7.69, 22.464], [9.309, 7.648, 24.425], [2.324, 5.946, 17.183], [7.56, 2.437, 22.45], [7.36, 6.874, 18.734], [9.311, 1.027, 22.935], [7.523, 2.755, 20.357], [5.814, 6.275, 22.946], [7.563, 3.686, 24.038], [7.426, 4.231, 18.791], [9.221, 9.128, 20.692], [10.851, 9.336, 18.826], [5.887, 0.16, 18.889], [4.062, 8.942, 24.042], [7.564, 5.162, 22.655], [2.313, 10.089, 24.464], [0.662, 2.675, 20.344], [5.81, 10.089, 24.465], [2.309, 7.647, 24.417], [9.313, 4.835, 24.471], [5.715, 5.454, 19.077], [4.13, 2.768, 20.343], [7.562, 8.941, 24.044], [2.343, 3.83, 20.653], [2.312, 6.276, 22.947], [7.562, -0.091, 22.65], [4.059, 7.687, 22.462], [9.302, 6.509, 20.68], [3.339, 3.578, 16.151], [0.66, 2.583, 16.859], [4.063, 1.089, 14.9], [2.288, 5.075, 15.376], [10.967, 6.691, 18.645], [8.161, 3.679, 14.926], [4.673, 1.822, 18.603], [7.443, 4.129, 16.687], [3.613, 7.121, 12.597], [4.055, 4.263, 18.85], [6.133, 5.466, 16.986], [9.203, 3.462, 17.395], [4.282, 1.98, 16.658], [1.45, 6.911, 15.143], [2.533, 1.313, 17.3], [3.05, 5.02, 13.677], [0.824, 4.067, 18.679], [8.718, 5.88, 16.92], [6.051, 10.131, 14.903], [8.028, 7.732, 17.035], [1.096, 7.575, 16.846], [6.051, 2.845, 16.521], [2.213, 8.956, 17.134], [6.937, 8.36, 15.713], [8.94, 2.17, 14.142], [9.37, 3.768, 20.381]]}, "run_times": ["melt and quench of 2 cells with the learned potential PET-MAD, 64 runs (170 atoms): 3,289 to 6,056 s each on 4 vCPUs (AMD EPYC, Intel Xeon).", "r²SCAN relaxation, 127 runs (170 atoms): 133 to 1,243 s each on 16 vCPUs (AMD EPYC, Intel Xeon).", "HSE06 single point, 4 runs (170 atoms): 658 to 1,104 s each on 16 vCPUs (AMD EPYC, Intel Xeon)."]}